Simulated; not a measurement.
{"formula": "TiIr", "space_group": "P4/mmm", "property": "phonon-limited electrical resistivity", "method": {"name": "An attempt at harmonic phonons and their coupling to the electrons by linear response in PBEsol, with spin–orbit coupling", "program": "dft", "known_error": "In our tests on 16 heavy metals it gave 0.6 to 1.3 times the measured resistivities, and typically 0.85 times."}, "notes": ["The second relaxation has no spin–orbit coupling.", "It's in PBEsol since we don't run r²SCAN's linear response with spin–orbit coupling.", "The remaining notes are on the crystal's structure and ground state.", "A real form can lie above another if it is made at high pressure or temperature. DFT can also misrank two forms, as r²SCAN puts rutile above anatase, and hcp Co above bcc."], "structure": {"cell": {"a": 2.925, "c": 3.475}, "sites": [["Ti", "1a", 0, 0, 0], ["Ir", "1d", 0.5, 0.5, 0.5]], "relaxed_in": "r²SCAN", "starting_structure": "a measured one from the Crystallography Open Database"}, "values": {"resistivity_300K_microohm_cm": null}, "ground_state": {"method": "r²SCAN", "program": "dft", "energy_above_hull_meV_per_atom": 24, "magnetic_order": "none"}, "notes_on_the_results": {"notes": ["No value is given. In PBEsol it has an imaginary harmonic phonon, of 11.8i meV at q = (0.17, 0.17, 0.5) in the reciprocal axes of the cell that is given. The crystal may distort, or be held by its atoms' own motion, or the functional may be wrong. In that phonon, Ti has 63% of the atoms' mean square displacement and Ir 37%. That displacement is 63% in the plane of a and b and 37% along c. Of the mean square motion between Ti and its nearest neighbours (Ir and Ti), 22% is along the bonds and the rest across them. For the linear response, the crystal was first relaxed again in PBEsol, where its volume is 1.8% smaller.", "The remaining notes are on the crystal's structure and ground state.", "The crystal lies 24 meV per atom above another structure of this formula, one from OQMD in space group Cmmm."]}, "run_times": {"this_property": ["PBEsol single point (2 atoms, 288 k-points): 4 s on 4 vCPUs (Intel Xeon).", "PBEsol relaxation, 2 runs (2 atoms): 8 s (2,880 k-points, 5 steps) and 14 s (7,220 k-points, 4 steps) on 4 vCPUs (AMD EPYC).", "PBEsol+SOC DFPT electron–phonon coupling with its ground state, Boltzmann resistivity and Eliashberg equations, stopped early after an imaginary phonon (2 atoms, 1,458 k-points, 54-point q-mesh): 1.9 min on 60 vCPUs (Intel Xeon).", "Together these used 1.9 vCPU-hours."]}}